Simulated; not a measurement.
{"formula": "In2S3", "space_group": "C2/m", "property": "effective masses", "method": {"name": "r²SCAN+rVV10 without spin–orbit coupling or phonons, as the bare bands' conductivity masses, averaged over each edge's carriers at 300 K", "program": "The DFT code and BoltzTraP2 26.3.1", "known_error": "In our tests against HSE06 with spin–orbit coupling, r²SCAN's mean masses were 8% off for the electrons of 12 semiconductors and 13% off for the holes of nine, which were mostly too light."}, "notes": ["The layers lie in the ab plane.", "A carrier's mass is the harmonic mean over directions.", "The distance to the next band is the least at one k-point, among the states within 0.1 eV of the edge.", "Coordinates of k are in the reciprocal axes of the conventional cell."], "caution": "The crystal's structure or ground state is in some doubt; see the notes after the results.", "structure": {"cell": {"a": 13.054, "b": 3.811, "c": 10.194, "beta": 92.98}, "sites": [["In", "4i", 0.0752, 0, 0.3154], ["In", "4i", 0.342, 0, 0.1084], ["S", "4i", 0.1145, 0, 0.7364], ["S", "4i", 0.1465, 0, 0.077], ["S", "4i", 0.3562, 0, 0.5709]], "relaxed_in": "r²SCAN+rVV10", "starting_structure": "a calculated one from the Alexandria database"}, "values": {"electron_mass_mₑ": 0.22, "electron_masses_by_direction_mₑ": {"along b": 0.19, "at 14° from c": 0.21, "at 14° from the normal to the bc plane": 0.28}, "electron_mass_within_layers_mₑ": 0.22, "electron_density_of_states_mass_mₑ": 0.21, "effective_density_of_conduction_states_at_300_K_per_cm3": 2.5e+18, "conduction_bottom_at": "Γ", "distance_to_the_next_conduction_band_eV": 0.75, "hole_mass_mₑ": 1.7, "hole_masses_by_direction_mₑ": {"at 12° from [10−1]": 0.85, "at 25° from the normal to the ab plane": 3.4, "along b": 3.5}, "hole_mass_within_layers_mₑ": 1.5, "hole_density_of_states_mass_mₑ": 3.2, "effective_density_of_valence_states_at_300_K_per_cm3": 1.5e+20, "valence_top_at": "near k = (0, 0.31, 0)", "distance_to_the_next_valence_band_eV": 0.51}, "ground_state": {"method": "r²SCAN+rVV10", "program": "dft", "energy_above_hull_meV_per_atom": 131, "magnetic_order": "none"}, "notes_on_the_results": {"notes": ["The remaining notes are on the crystal's structure and ground state.", "The crystal lies 131 meV per atom above another structure of this formula, a measured one (COD 4000813) in space group I4_1/amd.", "At its size, the gap in r²SCAN+rVV10 is typically 20 to 40% too narrow, by our tests, and can be under half the real one."]}, "run_times": {"this_property": ["r²SCAN+rVV10 single point with band energies, 5 runs (10 atoms, 40 k-points): from 7 s (bands at 290 k-points) to 23 s (bands at 320 k-points) on 16 vCPUs, summing to 67 s.", "r²SCAN+rVV10 single point with band energies (10 atoms, 40 k-points, bands at 13 k-points): 11 s on 4 vCPUs (Intel Xeon).", "BoltzTraP2, band interpolation and Boltzmann transport (10 atoms, 3 bands, 587 irreducible k-points): 28 s on 4 vCPUs (AMD EPYC).", "Together these used 20 vCPU-minutes."]}}